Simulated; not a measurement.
{"formula": "NiPt6Ag", "space_group": "P4/mmm", "property": "electric field gradients and quadrupole couplings", "method": {"name": "r²SCAN", "program": "our DFT code", "known_error": "These runs use our DFT code's usual PAW data, as the ground state did."}, "notes": ["The gradients are for atoms at rest. Vzz is the tensor's principal value of largest size. A coupling is the size of eQVzz/h, for the isotope's tabulated quadrupole moment Q (Stone, IAEA, INDC(NDS)-0833, 2021). A site's number counts its element's sites in the structure's order.", "Spin–orbit coupling is left out, which can move the gradients at and beside Pt. In our tests it moved some heavy elements' by next to nothing, and Bi's in Bi₂Se₃ by over half.", "The gradients are those of the magnetic state, whose order, uneven filling of the orbitals or slight distortion can give a site a gradient or an asymmetry that the structure's symmetry forbids. Where it makes a site's atoms differ, the largest is given. An NQR line leaves out the hyperfine field of that order, which would split it.", "The remaining notes are on the crystal's structure and ground state.", "r²SCAN can give a metal moments that are too large, or that the real one lacks, and can choose the wrong order."], "caution": "Some of these results are doubtful; see the notes after them.", "values": {"sites": {"Ni": {"Vzz_1e21_V_per_m2": 7.06, "asymmetry": 0.0, "isotope": "61Ni", "quadrupole_coupling_size_MHz": 27.6, "highest_NQR_line_MHz": 13.8}, "Pt1": {"Vzz_1e21_V_per_m2": -2.74, "asymmetry": 0.0, "Vzz_axis": "along c"}, "Pt2": {"Vzz_1e21_V_per_m2": 1.94, "asymmetry": 0.0, "Vzz_axis": "along c"}, "Pt3": {"Vzz_1e21_V_per_m2": -2.3, "asymmetry": 0.59, "Vzz_axis": "at right angles to c"}, "Ag": {"Vzz_1e21_V_per_m2": 0.81, "asymmetry": 0.0}}}, "structure": {"cell": {"a": 3.918, "c": 7.8}, "sites": [["Ni", "1a", 0, 0, 0], ["Pt", "1c", 0.5, 0.5, 0], ["Pt", "1d", 0.5, 0.5, 0.5], ["Pt", "4i", 0, 0.5, 0.239], ["Ag", "1b", 0, 0, 0.5]], "relaxed_in": "r²SCAN", "starting_structure": "a calculated one from the Alexandria database"}, "ground_state": {"method": "r²SCAN", "program": "our DFT code", "energy_above_hull_meV_per_atom": 33, "magnetic_order": "antiferromagnetic"}, "notes_on_the_results": {"notes": ["At Pt3, a coarser mesh of k-points changes the gradient by 9%.", "By Löwdin's projections in our DFT code, Pt1's d orbitals hold 8.94 electrons, and dxy + dx²−y² − (dxz + dyz)/2 − dz² is +0.11, with z along the axis of Vzz; Pt2's d orbitals hold 9.06 electrons, and dxy + dx²−y² − (dxz + dyz)/2 − dz² is +0.13, with z along the axis of Vzz; Pt3's d orbitals hold 8.99 electrons, and dxy + dx²−y² − (dxz + dyz)/2 − dz² is +0.10, with z along the axis of Vzz. These counts move charge from anions to cations, so they compare only between sites with like neighbours, and to about 0.03 electron. A positive imbalance makes Vzz more positive, but uneven p orbitals, which aren't counted, often outweigh it.", "The gradient at Pt1, Pt2 and Pt3 is what is left of large parts that cancel.", "The gradient at Ni is less sure than the known error says. In our repeats of gradients over 0.3 × 10²¹ V/m² that passed our other checks, our DFT code's and VASP's sizes differed by over a quarter at 17 of 48 sites of Ni, against 4% of the sites of most other elements.", "At Ni and Ag, a coarser mesh of k-points may change the gradient by up to a quarter, or by 0.04 × 10²¹ V/m² where it is small.", "We haven't compared a gradient at Pt1, Pt2 and Pt3 with measurement, so the known error doesn't cover it."]}, "run_times": {"this_property": ["Our DFT code, r²SCAN single point with electric field gradients (16 atoms, 800 k-points, spin-polarised): 2.8 min on 16 vCPUs (Intel Xeon).", "Our DFT code, r²SCAN single point with electric field gradients on a coarser k-mesh as a check (16 atoms, 392 k-points, spin-polarised): 4.3 min on 4 vCPUs (Intel Xeon).", "Our DFT code, r²SCAN single point (16 atoms, 392 k-points, spin-polarised): 60 s on 16 vCPUs (Intel Xeon).", "Together these used 78 vCPU-minutes."]}}